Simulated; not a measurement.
{"formula": "TaNbMo2", "space_group": "Fm-3m", "property": "orbital make-up of the electronic states", "method": {"name": "r²SCAN, with Löwdin's projections of the states", "program": "our DFT code", "known_error": "In our tests on 61 crystals, our DFT code and VASP agreed within 0.05 eV on a centre and 1 point on a share nine times in ten, but another choice of orbitals often changes a share by 10 to 60% of itself, and typically moves a centre by 0.1 eV, or by 0.3 for an early metal's d and 0.7 for a metal's p."}, "notes": ["Our DFT code projects the states on free atoms' orbitals, made orthogonal by Löwdin's method, and our own script averages over energy, so counts and shares are approximate.", "A shell's centre is the mean energy of the middle 80% of its filled states, over all its element's atoms, and its marks are the means around their 10% and 90% points. Its count includes its share of the bonds, so a formally empty shell has one too.", "Energies are from the Fermi level, and states are counted down to −17 eV. A shell may have gaps between its marks, so its centre is a mean and needn't be a level. Weight in a distant band can pull a mark far out, and the centre too.", "Densities of states are of both spins, and are converged to about 5%, except beside narrow peaks and in dips. Those at the Fermi level are averaged over about 0.1 eV, so beside a steep edge they take in its tail.", "The rest of the states lies in shells that aren't named, such as most elements' outer s, or in no orbital, as between the atoms. Most metals' empty p shells aren't projected on, so their neighbours' counts and shares take in part of that weight.", "These states are calculated without spin–orbit coupling, which would split Ta 5d."], "structure": {"cell": {"a": 6.435}, "sites": [["Ta", "4a", 0, 0, 0], ["Nb", "4b", 0.5, 0.5, 0.5], ["Mo", "8c", 0.25, 0.25, 0.25]], "relaxed_in": "r²SCAN", "starting_structure": "a calculated one from the Alexandria database"}, "values": {"filled_shells": {"Ta 5d": {"electrons_per_atom": 3.9, "centre_eV": -2.04, "lower_mark_eV": -3.7, "upper_mark_eV": -0.5}, "Nb 4d": {"electrons_per_atom": 4.2, "centre_eV": -2.09, "lower_mark_eV": -4.0, "upper_mark_eV": -0.5}, "Mo 4d": {"electrons_per_atom": 5.3, "centre_eV": -1.98, "lower_mark_eV": -3.8, "upper_mark_eV": -0.5}}, "states_at_the_fermi_level_per_eV_per_atom": 0.54, "mean_states_per_eV_per_atom_in_ranges_from_the_fermi_level": {"−1.5 to 0 eV": 1.28, "−0.3 to 0 eV": 0.78, "0 to 0.3 eV": 0.51, "0 to 1.5 eV": 0.42}, "shares_at_the_fermi_level_percent": {"Mo 4d": 47, "Nb 4d": 16, "Ta 5d": 16, "the rest": 21}, "states_at_the_fermi_level_per_eV_per_atom_of_its_element": {"Ta 5d": 0.34, "Nb 4d": 0.35, "Mo 4d": 0.51}}, "ground_state": {"method": "r²SCAN", "program": "our DFT code", "energy_above_hull_meV_per_atom": 3, "magnetic_order": "none"}, "notes_on_the_results": {"notes": ["Within 1.5 eV of the Fermi level the density of states, per eV and atom and averaged over about 0.1 eV, is highest (1.88) at −0.75 eV. It stays above half of that from −2.38 to −0.23 eV, which reaches beyond those 1.5 eV. Within 1.5 eV of the Fermi level it is lowest (0.27) at +1.35 eV."]}, "run_times": {"this_property": ["Our DFT code, r²SCAN single point with density of states (4 atoms, 10×10×10 k-mesh, 18×18×18 k-mesh for the density of states): 12 s on 4 vCPUs (AMD EPYC)."]}}